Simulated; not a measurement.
{"formula": "Sc2Co2Sn", "space_group": "Immm", "property": "magnetocrystalline anisotropy and orbital moments", "method": {"name": "r²SCAN with spin–orbit coupling, in the projected form, by second variation, summed by tetrahedra", "program": "dft", "known_error": "On 20 ferromagnetic metals in our tests, given their measured structures and orders, it had the measured easy direction for 16 and the anisotropy constant within a factor of two for 10, but another order can reverse its sign. r²SCAN has no unique form for spins that can tilt. On 60 random magnets with small cells, in the DFT code but with smearing, older PAW data and coarser k-meshes, the spin–orbit part in its multicollinear form, which we trust less, differed from the projected form's by a median of 21%, and had the other sign for 6. In the projected form, second variation came within 10% of self-consistent runs for 56 of the 58 of those that had both."}, "notes": ["The anisotropy is for 0 K, and includes the dipolar energy. We haven't tested the orbital moments against measurements.", "The remaining notes are on the crystal's structure and ground state.", "r²SCAN puts the magnetic metals Cr, Fe and Co too low in energy beside many of their compounds, so one that has been made can seem unstable, most of all where that element is among its competing phases.", "r²SCAN can give a metal moments that are too large, or that the real one lacks, and can choose the wrong order."], "structure": {"cell": {"a": 4.201, "b": 5.28, "c": 7.782}, "sites": [["Sc", "4i", 0, 0, 0.2938], ["Co", "4g", 0, 0.2922, 0], ["Sn", "2b", 0, 0.5, 0.5]], "relaxed_in": "r²SCAN", "starting_structure": "a calculated one from the Alexandria database"}, "values": {"anisotropy_constant_MJ_per_m3": 1.03, "anisotropy_energy_meV_per_magnetic_atom": 0.28, "easy_axis": "b", "hard_axis": "c", "direction_is_clear_of_the_k_point_error": true, "spin_magnetisation_T": 0.15, "orbital_moments_μB": {"spins along b": {"Sc": -0.012, "Co": 0.069, "Sn": 0.002}, "spins along a": {"Sc": -0.007, "Co": 0.054, "Sn": -0.002}}}, "ground_state": {"method": "r²SCAN", "program": "dft", "energy_above_hull_meV_per_atom": 81, "magnetic_order": "ferromagnetic"}, "notes_on_the_results": {"notes": ["Spin–orbit coupling is added to the collinear state by second variation. In r²SCAN the spin moments within atomic spheres are Sc −0.31, Co 1.23, Sn 0.03 μB. The magnetic atoms are taken to be those of Co.", "The easiest direction is b. Spins along a cost 0.276 meV per magnetic atom more, and along c, the hardest, 0.287. The barrier between the first two is K = 1.03 MJ/m³, to within about 0.02 from the k-points and how they are summed.", "In meV per magnetic atom, the energy along a less that along b is made of +0.277 from spin–orbit coupling in second variation with smearing, −0.012 from removing the smearing and +0.012 from the dipolar fields between the atoms (without a sample's shape). Half the change in each element's spin–orbit energy is Sc +0.003, Co +0.127, Sn +0.144. That splits what two elements cause together equally between them, and would add up to the first part if second order were exact.", "Orbital moments are means over a site's atoms, projected on orthogonalised (Löwdin) atomic orbitals, in second variation, and positive where parallel to the atom's spin.", "The anisotropy field 2|K|/M would be 17.0 T and the hardness 7.48, but no field, magnetic hardness or energy product is given as a value where μ₀M is under 0.2 T.", "The dipolar part is summed over the spin density of the run without spin–orbit coupling. It leaves out each atom's field on itself, taking an atom to be all the points that lie nearest to it.", "In its projected form, r²SCAN sees the spin density only along the direction that is being tested, so a tilt of the spins away from that direction has no exchange field.", "The finest k-mesh has 4,800 points. The directions' energies are summed on it by tetrahedra, which have no smearing but converge more slowly with the k-mesh. The density, the spin and orbital moments and the elements' shares have a Gaussian smearing of 0.1 eV. The PAW data and the cutoff, of 561 eV, are the defaults of the DFT code."]}, "run_times": {"this_property": ["r²SCAN single point (5 atoms, 600 k-points, spin-polarised): 18 s on 4 vCPUs (Intel Xeon).", "NumPy and SciPy, dipolar sum over the spin density: 2 s on 4 vCPUs (Intel Xeon).", "r²SCAN single point with force-theorem magnetic anisotropy, continued from the converged state (5 atoms, 600 k-points, 4,800-point k-mesh for the non-self-consistent bands, spin-polarised): 1.8 min on 4 vCPUs (Intel Xeon).", "Together these used 8.7 vCPU-minutes."]}}